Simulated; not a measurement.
{"formula": "Pd4Pt2In", "space_group": "C2/m", "property": "optical response and colour of a metal", "method": {"name": "r²SCAN", "program": "dft", "known_error": "In our tests on 21 metals, its reflectance near 633 nm missed the measured one by 4 percentage points in the median, but by 19 to 28 in copper, TiN and AuAl₂, and in an earlier test by 38 in VN."}, "notes": ["The spectrum is that of independent particles, without local fields or spin–orbit coupling. The free electrons' damping isn't calculated, but taken as 0.1 eV. The transitions between bands are smeared by 0.1 eV, and their lifetimes, which would smooth peaks and dips, are left out.", "A reflectance is a flat surface's at normal incidence, and the colour is that of its mirror reflection in daylight. They and ε are means over polarisations. The film is free-standing and has that mean ε, and the sunlight is AM1.5G. The sphere is far smaller than the wavelength, and a value for a range is a mean over photon energy.", "The lowest plasmon is taken as the first energy at which ε₁ rises through zero with an ε₂ under 2, or under 5 if that zero is sharp."], "values": {"unscreened_plasma_energy_of_free_electrons_eV": 3.93, "least_unscreened_plasma_energy_over_polarisations_eV": 3.78, "polarisation_of_plasmon_and_onset": "none, as they are those of the mean ε", "lowest_plasmon_eV": null, "interband_onset_eV": null, "reflectance_percent": {"450 nm": 62, "550 nm": 67, "633 nm": 70, "650 nm": 70}, "permittivity_at_633_nm": {"ε1": -15, "ε2": 20}, "interband_ε2": {"0.5 eV": 142, "0.75 eV": 112, "1 eV": 67, "1.25 eV": 43, "1.5 eV": 31, "2 eV": 19, "3 eV": 10, "5 eV": 4.8}, "plasmonic_quality_−ε1/ε2_at_633_nm": 0.72, "colour_CIELAB": {"L*": 86, "a*": 0, "b*": 5, "C*": 5}, "sunlight_absorbed_by_an_opaque_piece_percent": 28, "daylight_through_a_10_nm_film_percent": 23, "width_of_hyperbolic_range_eV": 0.0, "absorption_of_a_small_sphere_in_water_um2_per_um3": {"400 to 700 nm": 16, "700 to 1350 nm": 3.0}, "mean_interband_ε2_from_800_to_2500_nm": 75}, "structure": {"cell": {"a": 8.728, "b": 3.96, "c": 6.382, "beta": 99.07}, "sites": [["Pd", "4i", 0.287, 0, 0.8558], ["Pd", "4i", 0.4286, 0, 0.2897], ["Pt", "4i", 0.1438, 0, 0.4319], ["In", "2a", 0, 0, 0]], "relaxed_in": "r²SCAN", "starting_structure": "a calculated one from the Alexandria database"}, "ground_state": {"method": "r²SCAN", "program": "dft", "energy_above_hull_meV_per_atom": 0, "magnetic_order": "none"}, "notes_on_the_results": {"notes": ["The free electrons' plasma energy is 3.93 eV (4.1 along b, 3.9 at 16° from c and 3.8 at 25° from a). The mean ε₁ first rises through zero at 7.06 eV, but with an ε₂ of 3.8 that is too damped to count as a plasmon. With such a loss a zero counts only if its width is under a fifth of its energy, and this one's width is more than that energy. The mean ε has no plasmon up to 24 eV.", "The mean ε₂ of the transitions between bands is already over 1 at 0.3 eV, the lowest energy that is looked at, so no onset is given.", "At 633 nm, depending on the polarisation, the reflectance runs from 65 to 73%, a contrast of 8 points.", "The absorption of a small sphere of it in water has no strong, clear peak between 0.5 and 5 eV, but rises to 86 μm² per μm³ by 5 eV. The sphere's plasmon needs ε₁ near −3.5 and a small ε₂.", "From 6.74 eV to 7.77 eV, ε₁ is negative for one polarisation and positive for another, and that is the widest of several such stretches. But to count as hyperbolic it has to be larger in size than ε₂ in both, and no such range is 0.05 eV wide. Within that stretch it comes nearest at 7.28 eV, where ε is −0.23 + 4.0i at 37° from c and 0.30 + 3.5i at 28° from a."]}, "run_times": {"this_property": ["r²SCAN single point with independent-particle optics (7 atoms, 576 k-points, 126 bands, k·p interpolation between the k-points): 2.9 min on 4 vCPUs (AMD EPYC)."]}}